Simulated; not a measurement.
{"formula": "C16H14INS", "space_group": "P-1", "property": "orbital make-up of the electronic states", "method": {"name": "r²SCAN+rVV10, with Löwdin's projections of the states", "program": "our DFT code", "known_error": "In our tests on 61 crystals, our DFT code and VASP agreed within 0.05 eV on a centre and 1 point on a share nine times in ten, but another choice of orbitals often changes a share by 10 to 60% of itself, and typically moves a centre by 0.1 eV, or by 0.3 for an early metal's d and 0.7 for a metal's p."}, "notes": ["Our DFT code projects the states on free atoms' orbitals, made orthogonal by Löwdin's method, and our own script averages over energy, so counts and shares are approximate.", "A shell's centre is the mean energy of the middle 80% of its filled states, over all its element's atoms, and its marks are the means around their 10% and 90% points. Its count includes its share of the bonds, so a formally empty shell has one too.", "What a shell has below the lowest energy that is counted, as in the 2s bands of N, O and F, is left out, so its count can be short.", "Energies are from the valence-band top, and states are counted down to −12 eV. A shell may have gaps between its marks, so its centre is a mean and needn't be a level. Weight in a distant band can pull a mark far out, and the centre too.", "The shares of the highest filled and the lowest empty state are means over any states that are degenerate with them. Those within 0.3 eV can differ, since a flatter band nearby can outweigh that state.", "The rest of the states lies in shells that aren't named, such as most elements' outer s, or in no orbital, as between the atoms.", "These states are calculated without spin–orbit coupling, which would split I 5p.", "The remaining notes are on the crystal's structure and ground state.", "With spin–orbit coupling a gap in r²SCAN+rVV10 is usually too narrow, so it needn't be nearer the real one than the gap without."], "caution": "The crystal's structure or ground state is in some doubt; see the notes after the results.", "structure": {"cell": {"a": 7.824, "b": 9.612, "c": 10.541, "alpha": 98.67, "beta": 93.64, "gamma": 112.59}, "sites": [["C", "2i", 0.0306, 0.26, 0.1724], ["C", "2i", 0.0496, 0.059, 0.2816], ["C", "2i", 0.1084, 0.2172, 0.277], ["C", "2i", 0.1067, 0.8487, 0.9172], ["C", "2i", 0.1293, 0.0158, 0.3838], ["C", "2i", 0.1365, 0.2124, 0.8151], ["C", "2i", 0.1717, 0.0061, 0.9097], ["C", "2i", 0.2055, 0.5643, 0.6677], ["C", "2i", 0.2413, 0.3279, 0.376], ["C", "2i", 0.2461, 0.6904, 0.6097], ["C", "2i", 0.2601, 0.1272, 0.4789], ["C", "2i", 0.3158, 0.2837, 0.4764], ["C", "2i", 0.3244, 0.1206, -0.0018], ["C", "2i", 0.3874, 0.8221, 0.6851], ["C", "2i", 0.397, 0.0933, 0.1079], ["C", "2i", 0.4557, 0.7958, 0.7999], ["H", "2i", 0.0152, 0.2285, 0.7753], ["H", "2i", 0.0799, 0.3809, 0.167], ["H", "2i", 0.0891, 0.8968, 0.3907], ["H", "2i", 0.1007, 0.4497, 0.6332], ["H", "2i", 0.1723, 0.8151, 0.994], ["H", "2i", 0.1796, 0.6869, 0.5154], ["H", "2i", 0.1748, 0.2752, 0.9143], ["H", "2i", 0.2544, 0.2561, 0.7609], ["H", "2i", 0.2814, 0.4478, 0.3695], ["H", "2i", 0.3222, 0.0938, 0.5576], ["H", "2i", 0.342, 0.9802, 0.1336], ["H", "2i", 0.3876, 0.2339, 0.9753], ["H", "2i", 0.4187, 0.3675, 0.5533], ["H", "2i", 0.4439, 0.9346, 0.6593], ["N", "2i", 0.0859, 0.0486, 0.8152], ["S", "2i", 0.3403, 0.6051, 0.8129], ["I", "2i", 0.3219, 0.71, 0.2308]], "relaxed_in": "r²SCAN+rVV10", "starting_structure": "a measured one from the Crystallography Open Database"}, "values": {"filled_shells": {"C 2p": {"electrons_per_atom": 2.8, "centre_eV": -5.43, "lower_mark_eV": -9.5, "upper_mark_eV": -1.7}, "H 1s": {"electrons_per_atom": 0.7, "centre_eV": -6.33, "lower_mark_eV": -9.9, "upper_mark_eV": -3.9}, "N 2p": {"electrons_per_atom": 2.8, "centre_eV": -6.42, "lower_mark_eV": -9.7, "upper_mark_eV": -2.2}, "S 3p": {"electrons_per_atom": 3.7, "centre_eV": -3.78, "lower_mark_eV": -7.8, "upper_mark_eV": -1.5}, "I 5p": {"electrons_per_atom": 5.7, "centre_eV": -0.18, "lower_mark_eV": -0.4, "upper_mark_eV": -0.1}}, "shares_within_0.3_eV_of_the_valence_band_top_percent": {"I 5p": 87, "C 2p": 9, "H 1s": 1, "the rest": 2}, "shares_within_0.3_eV_of_the_conduction_band_bottom_percent": {"C 2p": 79, "N 2p": 10, "S 3p": 6, "H 1s": 1, "I 5p": 1, "the rest": 2}, "shares_of_the_highest_filled_state_percent": {"I 5p": 66, "C 2p": 30, "N 2p": 3, "the rest": 1}, "shares_of_the_lowest_empty_state_percent": {"C 2p": 78, "N 2p": 12, "S 3p": 5, "H 1s": 2, "I 5p": 1, "the rest": 2}}, "ground_state": {"method": "r²SCAN+rVV10", "program": "our DFT code", "energy_above_hull_meV_per_atom": 187, "magnetic_order": "none"}, "notes_on_the_results": {"notes": ["The remaining notes are on the crystal's structure and ground state.", "In our tests on crystals of molecules, so narrow a gap in r²SCAN+rVV10 was typically 25 to 40% narrower than HSE06's, which may itself be too narrow."]}, "run_times": {"this_property": ["Our DFT code, r²SCAN+rVV10 single point with density of states (66 atoms, 36 k-points, 336-point k-mesh for the density of states): 4.1 min on 16 vCPUs (Intel Xeon)."]}}